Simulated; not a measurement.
{"material": "amorphous P₁₀Se₈₀Te₁₀", "nominal_atomic_percent": {"P": 10.0, "Se": 80.0, "Te": 10.0}, "how_its_cells_were_made": "A learned potential (a NEP) cooled 6 melts of about 100 atoms (starting temperature 1200 K) at 0.7 K/ps, under 0.3 GPa, and another, PET-MAD, annealed them. VASP, in r²SCAN+rVV10 without spin, then relaxed each glass's atoms and volume at 0 K. The melts were cooled under a load, which was chosen to bring six trial glasses near their measured densities. So fast a quench leaves more disorder than a real glass has, and the composition may really crystallise or unmix.", "cells": 6, "density": {"method": "The volume that VASP's r²SCAN+rVV10 gave after the learned potential's quench.", "known_error": "It was about 4% under the measured density in 32 chalcogenide glasses and films.", "g_per_cm3": 4.28}, "thermal_conductivity": {"method": "Calculated by the harmonic theory of Allen and Feldman, in r²SCAN+rVV10 without spin, by our plane-wave PAW DFT code. That relaxed each cell's atoms again at its volume, to 0.003 eV/Å, and found its force constants by perturbation theory, at 300 eV and Γ. They were interpolated to 4×4×4 wavevectors, with the long-ranged forces of the Born charges. Those forces are left out in cell 5, where the filled and empty levels at that k-point, which may be a defect's, lie within 0.5 eV, and the levels there are smeared by 0.05 eV. A mode's diffusivity sums its couplings to the others by the heat flux, and we gave that sum's delta function a Gaussian's standard deviation of 0.34 to 0.36 meV, which is four spacings of the lower half of the modes. The modes have Bose–Einstein statistics, and the structure is frozen at every temperature. Anharmonicity, the long free paths of sound waves, any electrons' heat and a film's interfaces are left out.", "known_error": "It usually reads low, and it failed its check on changes. For about 35 chalcogenide glasses and films at room temperature, it gave a median of about 0.75 of the measured value, and 0.6 to 1.15 for eight in ten. Most bulk selenides read about 0.7, as did Ge₂Sb₂Te₅, the best-measured film, while one laboratory's films and two Te-rich glasses mostly read high. It followed the changes among bulk Ge–Ga–Se glasses, but among like tellurides it did worse than assuming none. Other temperatures are unchecked, and many such glasses soften or crystallise below 600 K.", "numerical_tests": "In tests on about ten chalcogenide cells, another k-point moved the value at 300 K by up to 4%, and the recommended 500 eV by about 1% at most. Leaving out the Born charges' forces lowered it by 2 to 6%. VASP's force constants, with our own sum, gave 7% more in one cell. Twice the atoms moved GeSe₂'s by −1 ± 3%.", "cautions": ["Some of these results are doubtful; see the notes after them."], "at_300_k_w_per_m_k": 0.132, "its_standard_error_over_the_cells": 0.002, "by_cell_at_300_k_w_per_m_k": {"1": 0.131, "2": 0.126, "3": 0.139, "4": 0.134, "5": 0.137, "6": 0.126}, "thermal_diffusivity_at_300_k_mm2_per_s": 0.103, "by_temperature_w_per_m_k": {"100 K": 0.124, "150 K": 0.129, "200 K": 0.131, "250 K": 0.132, "300 K": 0.132, "400 K": 0.133, "500 K": 0.133, "600 K": 0.133}, "notes_on_the_results": {"cautions": ["In cell 5, some interpolated modes away from Γ are imaginary, and are left out."]}}, "minimum_thermal_conductivity": {"method": "Cahill and Pohl's formula, for comparison, with the speeds of sound from Voigt's averages of VASP's r²SCAN+rVV10 elastic constants. For those a learned potential proposed how the ions follow a strain.", "known_error": "It reads high. For about 35 chalcogenides, the value at 300 K was a median 1.3 times the measured one, and 1.1 to 2.1 for eight in ten. Such cells' Young's moduli average about 14% under the measured ones, so the speeds are probably a little low.", "longitudinal_and_transverse_speeds_km_per_s": [2.12, 1.12], "at_300_k_w_per_m_k": 0.24, "at_high_temperature_w_per_m_k": 0.25}, "thermodynamics": {"method": "Our harmonic sums over the same r²SCAN+rVV10 modes of our DFT code, at constant volume.", "known_error": "They weren't checked against measurements. They leave out anharmonicity, expansion, the glass transition and the configurational entropy.", "heat_capacity_j_per_g_k": {"100 K": 0.223, "150 K": 0.261, "200 K": 0.28, "250 K": 0.291, "300 K": 0.298, "400 K": 0.305, "500 K": 0.309, "600 K": 0.311}, "vibrational_entropy_at_300_k_j_per_k_and_mole_of_atoms": 43.4, "zero_point_energy_mev_per_atom": 26.4}, "vibrations": {"method": "Our sums over the same harmonic r²SCAN+rVV10 modes and Allen–Feldman diffusivities of our DFT code, with the cells pooled. A participation ratio is 1 where all atoms share a mode's energy equally.", "known_error": "They weren't checked against measurements. In four cells of various glasses, VASP's wavenumbers agreed within about 5 cm⁻¹ (root mean square). So small a cell describes the lowest band poorly, and overstates a localised mode's participation ratio.", "columns": ["per cent of the modes", "their mean diffusivity in mm²/s", "per cent of the conductivity at 300 K", "their mean participation ratio at Γ", "per cent of the infrared intensity at Γ, by the Born charges of cells 1, 2, 3, 4 and 6"], "by_wavenumber_per_cm": {"0 to 50": [21.3, 0.259, 56.3, 0.46, 3.3], "50 to 100": [25.6, 0.128, 33.2, 0.4, 10.9], "100 to 150": [16.8, 0.048, 8.0, 0.23, 11.8], "150 to 200": [6.8, 0.01, 0.7, 0.07, 12.3], "200 to 250": [12.5, 0.01, 1.2, 0.09, 10.0], "250 to 300": [7.7, 0.005, 0.3, 0.05, 5.5], "300 to 350": [2.9, 0.003, 0.1, 0.03, 9.9], "350 to 400": [3.9, 0.005, 0.2, 0.03, 13.5], "400 to 450": [1.1, 0.002, 0.0, 0.02, 6.0], "450 to 500": [1.1, 0.012, 0.1, 0.02, 13.7], "500 to 550": [0.3, 0.003, 0.0, 0.02, 3.2]}}, "dielectric_response": {"method": "Perturbation theory in r²SCAN+rVV10 by our DFT code, on one shifted k-point, with the ions' part from the harmonic modes at Γ. One soft mode can dominate that part in a cell, so these are medians over cells 1, 2, 3, 4 and 6.", "known_error": "These weren't checked against measurements, and defect levels in a quenched cell's gap can inflate them. In 99 chalcogenide cells the electronic constant was a median 6% above that of a method in VASP, and the static one 9%. In cells 1, 2, 3 and 4, the program warned that the k-points may be too few for this response.", "electronic_dielectric_constant": 8.77, "static_dielectric_constant": 14.0, "mean_born_charges_e": {"P": 1.74, "Se": -0.38, "Te": 1.2}}, "run_times": ["r²SCAN+rVV10 relaxation, perturbation theory with a field and Allen–Feldman sums in our DFT code, 5 runs (100 atoms): 1,085 to 1,267 s each on 16 vCPUs (AMD EPYC, Intel Xeon).", "r²SCAN+rVV10 relaxation, perturbation theory and Allen–Feldman sums in our DFT code (100 atoms): 963 s on 16 vCPUs (AMD EPYC)."]}